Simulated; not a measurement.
{"formula": "MgO", "space_group": "Fm-3m", "property": "Raman spectrum", "method": {"name": "harmonic modes at Γ, from force constants and Born charges by perturbation theory in r²SCAN", "program": "The DFT code, with our own scripts for the modes and their symmetries", "known_error": "In our tests on 40 insulators, half of 110 measured Raman lines were met within 1.4%, and nine in ten within 7%."}, "notes": ["The remaining notes are on the crystal's structure and ground state.", "The gap in r²SCAN is typically 20 to 30% too narrow, by our tests."], "caution": "The crystal's structure or ground state is in some doubt; see the notes after the results.", "values": {"lines_allowed_by_symmetry": 0, "strongest_line_cm-1": null, "strongest_line_percent_of_area": null, "strongest_line_efficiency_1e-9_per_cm_per_sr": 0, "total_efficiency_1e-9_per_cm_per_sr": 0, "lines": [], "optical_modes_by_where_symmetry_allows_them": {"infrared": "T1u"}, "mean_electronic_permittivity": 3.0}, "measured": ["The measured highest infrared-active phonon that isn't an LO mode is 396 cm⁻¹, at 295 K, by infrared reflectance, on a single crystal (Sun et al., arXiv:0704.2267, 2007).", "A measured frequency includes anharmonicity, which a harmonic one leaves out, and a mode that the measurement doesn't see can lie higher.", "Measured: electronic permittivity 2.95 (NaCl type, infrared reflectivity oscillator fit).", "Measured: electronic permittivity 2.95 (rocksalt, single crystal, 295 K, infrared reflectance).", "Measured: electronic permittivity 2.95 (table mostly at 300 K)."], "structure": {"cell": {"a": 4.204}, "sites": [["Mg", "4a", 0, 0, 0], ["O", "4b", 0.5, 0.5, 0.5]], "relaxed_in": "r²SCAN", "starting_structure": "a measured one from the Crystallography Open Database"}, "ground_state": {"method": "r²SCAN", "program": "dft", "energy_above_hull_meV_per_atom": 0, "magnetic_order": "none"}, "notes_on_the_results": {"notes": ["There is no first-order Raman line. Weaker scattering by pairs of phonons isn't calculated.", "A separate calculation of its harmonic spectrum, by frozen waves, found no imaginary mode at its own wavevectors.", "The remaining notes are on the crystal's structure and ground state.", "Learned potentials relaxed some other structures of this formula and put them higher, and DFT didn't calculate them, so one may still be lower."]}, "run_times": {"this_property": ["r²SCAN DFPT Γ-point phonons, permittivity and Born charges with their ground state (2 atoms, 8×8×8 k-mesh, 8×8×8 k-mesh for the field's response in a reduced basis): 12 s on 4 vCPUs (Intel Xeon)."]}}